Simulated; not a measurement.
{"formula": "Dy3Ga5O12", "space_group": "Ia-3d", "property": "the electronic and static permittivities, Born charges and optical vibrations at Γ", "method": {"name": "the dielectric response, starting from the crystal as relaxed in PBE+D3", "program": "our DFT code", "run_in": "PBE+D3", "as_run": ["Our DFT code calculated the response to a field and the vibrations at Γ by perturbation theory in PBE+D3, for the relaxed crystal."], "by_quantity": ["birefringence: PBE+D3, of the electrons alone, at long wavelengths; in size", "refractive index: PBE+D3, of the electrons alone, at long wavelengths"], "in_general": "Perturbation theory gives the electronic permittivity and, except in most magnets, the Born charges. Where it can't take the ground state's functional, another stands in. Harmonic vibrations give the ions' part. Against measurements, r²SCAN's electronic permittivity was typically 5% off (HSE06's 2%), at worst 31% high or 66% low, and the top frequency 3%. Across 120 crystals, r²SCAN's static permittivity was typically 4% off below 20, and 21% above. Our DFT code gives the electrons' response and force constants. A repeat uses VASP. Our own scripts take slopes where runs give only forces or Berry phases, impose symmetry and sum rules, find the modes, and apply Gonze and Lee's formulas.", "caveats": ["Our PAW files hold the 4f electrons of Dy in the core, as those of a trivalent ion, so its 4f moments and levels are left out unless a method treats that shell by name."]}, "notes": ["Our DFT code calculated the response to a field and the vibrations at Γ by perturbation theory in PBE+D3, for the relaxed crystal."], "values": {"electronic_permittivity": 4.17, "static_permittivity": 13.6, "refractive_index": 2.042, "birefringence": 0, "lowest_optical_vibration_at_Γ_in_cm⁻¹": 81, "highest_vibration_at_Γ_without_the_longitudinal_shift_in_cm⁻¹": 719, "highest_vibration_at_Γ_with_the_longitudinal_shift_in_cm⁻¹": 719}, "structure": {"cell": {"a": 12.331}, "sites": [["Dy", "24c", 0.125, 0, 0.25], ["Ga", "16a", 0, 0, 0], ["Ga", "24d", 0.375, 0, 0.25], ["O", "96h", 0.0271, 0.0564, 0.6502]], "relaxed_in": "PBE+D3", "starting_structure": "a measured one from the Crystallography Open Database"}, "notes_on_the_results": {"notes": ["Electronic permittivity ε∞, with the ions held: 4.17. Well below the gap and above the vibrations, the mean gives a refractive index of 2.042.", "Born charges in e, as means over directions: Dy +3.84, Ga1 +3.35, Ga2 +2.78 (principal values +2.59, +2.59 and +3.16), O −2.21 (principal values −2.55, −2.08 and −2.00).", "Static permittivity, with the ions free and the cell held: 13.6. Of the 9.38 that the ions add to the mean, 3.68 comes from the vibration at 296 cm⁻¹ (kinetic energy 73% O and 19% Ga), 1.30 from that at 361 cm⁻¹ (69% O and 31% Ga) and 0.96 from that at 356 cm⁻¹ (81% O and 19% Ga). The lowest vibration that adds 0.1 or more is at 103 cm⁻¹ (64% Ga, 22% Dy and 14% O), and adds 0.70. The polar vibrations' mean frequency, weighted by what each adds and taken over inverse squares, is 224 cm⁻¹.", "Optical vibrations at Γ, without the longitudinal shift, run from 81 to 719 cm⁻¹, and number 237. The lowest one's kinetic energy is 81% Dy and 12% Ga, and the highest one's 89% O and 10% Ga. With the field that a long polar wave brings, the polar vibrations reach 686 cm⁻¹ at most, so the highest frequency is still the 719 of one that isn't polar."]}, "run_times": {"this_calculation": ["Our DFT code, PBE+D3 DFPT Γ-point phonons, permittivity and Born charges with their ground state (80 atoms, 3×3×3 k-mesh, 4×4×4 k-mesh for the field's response in a reduced basis): 22 min on 32 vCPUs (AMD EPYC)."]}}